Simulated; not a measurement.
{"fragment": "Ti(HCl)(NH2)Cl2", "formula": "TiH3NCl3", "face": "TiN(100)", "about": "Part of a network of reactions for the thermal atomic layer deposition of TiN on itself. The slab was cut from the crystal at rev-vdW-DF2's lattice (a = 4.230 Å), and is 6.4 Å thick, with its lowest 50% of atoms held and N and Ti outermost. In rev-vdW-DF2 it had the lowest surface energy of 6 endings with the film's own formula, of 6 low-index faces that aren't polar, each in its smallest cell. In rev-vdW-DF2's tests of this slab with Cl, CO and an adatom, a finer k-mesh than the energies' moved an energy of adsorption by up to 0.03 eV (1.4%), a wider cell (where the site was the same) by 0.010 eV (0.5%), and more held layers by 0.12 eV (6.2%), where the percentages are of those energies' mean size. Its low work function can bring the program's warning of density in the vacuum, but 7.5 Å more vacuum moved the energies of NH₃, NH₂ and Br by under 0.001 eV (0.1% of their binding). Vibrations are taken on a rigid slab, so by the reduced mass the stretch of a bond to one of its N, other than H's, can be a quarter or more too low.", "method": "Plane-wave PAW DFT. rev-vdW-DF2 made the structures and vibrations, from starts that learned potentials proposed, and r²SCAN+rVV10, optB88-vdW and RPBE are single points on those structures. optB88-vdW is close kin to rev-vdW-DF2, so their agreement shows little, and RPBE has no dispersion, so it binds large fragments too weakly. A star marks what is adsorbed. Each fragment is alone in its cell on a clean face, where a film that grows is crowded and rough. Energies are electronic, with no zero-point energy unless they say so. The slab is Ti48N48, with its lowest 48 atoms held, in a cell of 1.07 nm² by 25 Å, with a dipole correction. Its k-mesh is 2×2 shifted for structures and 3×3 for energies, which are extrapolated from a Gaussian smearing of 0.2 eV. Each energy had a search for lower electronic states. rev-vdW-DF2's also tested for a magnet, and the other methods have spin only where it found one. Free molecules and solids were relaxed in rev-vdW-DF2 too, in cells and meshes of their own, and each method has one cutoff for them and the slab. Atoms count as bonded within 1.22 times the sum of their covalent radii plus 0.1 Å, and hollows of different stacking aren't told apart. Wavenumbers are with the slab held still, so by the reduced mass the stretch of a bond to one of its atoms is too low, by up to about half where that atom is much the lighter.", "search": "The learned potential PET-MAD relaxed 112 starts, which were made by docking it at random sites. It then tried 96 changes to the lowest. Another learned potential relaxed 144 more starts. DFT relaxed 3 of the proposed structures.", "known_errors": ["Against 9 binding energies of H, O and small molecules on Ru, Rh and Ir, derived from measurements, the mean absolute error was 0.33 eV (29% of the mean size) in rev-vdW-DF2, 0.49 (43%) in r²SCAN+rVV10, 0.33 (29%) in optB88-vdW and 0.29 (25%) in RPBE. In rev-vdW-DF2, all of them were too strong. RPBE's error is mostly that of NH₃ and two alkanes, which it binds too weakly or not at all. In rev-vdW-DF2, 7 differences between them of over 0.2 eV (0.61 on average) were 25% off, and 100% had the right sign. So rev-vdW-DF2 missed our pass mark (0.2 eV and 25%, with differences under 50% off and 85% right in sign). Trends between faces are barely tested. No measured case had a halogen, a precursor or a large ligand, or was on Mo or a compound.", "In all 26 whole reactions that were checked against tabulated enthalpies (of metal halides, carbonyls and RuO₄), all four methods put the way from the gaseous precursor to the film too far uphill, by a mean 1.6 to 1.9 eV a molecule (47% to 57% of the mean size). Their spread doesn't show this error, and how it's shared among the steps is unknown.", "A random 75 early fragments were searched again, about three times as hard and from another seed. In rev-vdW-DF2 that found a state over 0.1 eV lower (3% of a mean formation energy) in 6 of them, by at most 0.8 eV. The larger ones among them had had about 50 to 65 starts on PET-MAD, where later ones have 112."], "first_starts_that_became_something_else_on_PET-MAD": {"Ti(NH2)Cl3* + H*": 67, "Ti(NH2)Cl2* + HCl*": 6, "Ti(NH3)Cl3*": 6, "Ti(NH2)Cl2* + Cl* + H*": 4, "others": 1}, "formation_energy_eV": {"reaction": "Ti(solid) + 3 HCl(g) + NH3(g) → Ti(HCl)(NH2)Cl2* + 1.5 H2(g)", "rev-vdW-DF2": -5.86, "r²SCAN+rVV10": -6.54, "optB88-vdW": -6.2, "RPBE": -3.88, "range": "2.66 eV, 47% of their mean size (0.68 eV without RPBE)", "signs": "agree"}, "in_rev-vdW-DF2": {"bonded": "Ti to 1 N and 4 Ti; Cl to 1 Ti (×3); N to 1 Ti", "bonds_to_the_slab_Å": {"Ti1–N(s)": [1.94], "Ti1–Ti(s)": [2.89, 2.97, 3.06, 3.14], "Cl2–Ti(s)": [2.86], "Cl4–Ti(s)": [2.68], "Cl5–Ti(s)": [2.59], "N6–Ti(s)": [2.19]}, "own_bonds_Å": {"Ti1–Cl2": 2.66, "Cl2–H3": 1.39, "Ti1–Cl4": 2.46, "Ti1–Cl5": 2.36, "Ti1–N6": 2.02, "N6–H7": 1.02, "N6–H8": 1.02}, "bader_charge_e": -0.37, "bader_charges_e": {"Ti1": 1.63, "Cl2": -0.46, "H3": 0.36, "Cl4": -0.66, "Cl5": -0.69, "N6": -1.25, "H7": 0.35, "H8": 0.34}, "work_function_eV": {"clean": 3.17, "with_it": 3.41}, "d_band_centre_of_the_bonded_atoms_when_clean_eV": 0.79, "moment_of_the_cell_μB": 0.57, "largest_move_of_a_slab_atom_Å": 0.16, "wavenumbers_cm-1": "65 81 89 95 124 133 142 166 187 193 247 311 331 357 488 539 554 601 631 643 1475 1762 3347 3429", "structure_Å": "Ti1 0.00 0.00 2.01; Cl2 -2.44 -0.76 2.74; H3 -1.52 -1.80 2.80; Cl4 0.27 -2.37 2.61; Cl5 -0.56 2.22 2.54; N6 1.98 0.34 2.18; H7 2.27 1.24 2.58; H8 2.58 -0.40 2.56; Ti(s) -0.54 2.08 -0.04; Ti(s) 2.03 0.36 -0.01; Ti(s) -2.27 -0.51 -0.10; Ti(s) 0.31 -2.23 -0.06; N(s) -0.12 -0.07 0.07"}, "run_times": ["a search for a fragment's poses with the learned potential PET-MAD (104 atoms): 1,057 s on 16 vCPUs (AMD EPYC).", "relaxations with a learned potential, and not DFT (104 atoms): 33 s on one shared H100.", "rev-vdW-DF2 relaxation of a slab, 4 runs (96 to 104 atoms): 72 to 556 s each on 16 vCPUs (AMD EPYC, Intel Xeon).", "rev-vdW-DF2 single point on a slab, with a search for lower electronic states, 2 runs (96 atoms): 53 to 339 s each on 16 vCPUs (AMD EPYC, Intel Xeon).", "r²SCAN+rVV10 single point on a slab, with a search for lower electronic states (96 atoms): 141 s on 16 vCPUs (AMD EPYC).", "optB88-vdW single point on a slab, with a search for lower electronic states (96 atoms): 53 s on 16 vCPUs (AMD EPYC).", "RPBE single point on a slab, with a search for lower electronic states (96 atoms): 125 s on 16 vCPUs (Intel Xeon).", "rev-vdW-DF2 single point on a slab, with a search for lower electronic states (104 atoms): 317 s on 32 vCPUs (Intel Xeon).", "rev-vdW-DF2 force constants of an adsorbate by finite differences in the DFT code, 2 runs (104 atoms): 722 to 1,125 s each on 16 vCPUs (AMD EPYC, Intel Xeon).", "r²SCAN+rVV10 single point on a slab, with a search for lower electronic states (104 atoms): 389 s on 32 vCPUs (Intel Xeon).", "optB88-vdW single point on a slab, with a search for lower electronic states (104 atoms): 319 s on 32 vCPUs (Intel Xeon).", "RPBE single point on a slab, with a search for lower electronic states (104 atoms): 399 s on 32 vCPUs (Intel Xeon)."]}